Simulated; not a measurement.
{"formula": "C18H16ClN3O2", "space_group": "P-1", "property": "Bader charges", "method": {"name": "r²SCAN+rVV10, with Bader's analysis of the density", "program": "our DFT code", "known_error": "In our tests on over 100 crystals, our DFT code's and VASP's mean charges of an element differed by 0.01 e in the median, and by about 0.3 e at most, in perchlorates, where our DFT code's match a calculation with all the electrons."}, "notes": ["Sites are numbered by element in the order of the structure's list, and are given only where an element's atoms differ by 0.05 e or more.", "A Bader charge is not an oxidation state: in a salt it's usually smaller, and in an alloy it also counts how the atoms share the space.", "Our own script averages the atoms' charges, and gives any maximum of the density on a bond between two like atoms of a non-metal or metalloid to those atoms.", "The remaining notes are on the crystal's structure and ground state.", "In a crystal of molecules, the gap in r²SCAN+rVV10 was typically 35 to 45% narrower than by G₀W₀ in our tests."], "values": {"mean_charges_e": {"C": 0.24, "H": 0.07, "O": -1.19, "N": -0.93, "Cl": -0.26}, "charges_of_unlike_sites_e": {"C1": -0.05, "C2": -0.03, "C3": -0.04, "C4": 0.0, "C5": -0.05, "C6": 0.51, "C7": -0.04, "C8": 0.37, "C9": -0.01, "C10": 0.0, "C11": 0.41, "C12": -0.01, "C13": 0.42, "C14": 0.69, "C15": 0.54, "C16": 1.67, "C17": 0.02, "C18": -0.01, "H1": 0.05, "H2": 0.07, "H3": 0.09, "H4": 0.04, "H5": 0.05, "H6": 0.09, "H7": 0.04, "H8": 0.02, "H9": 0.05, "H10": 0.06, "H11": 0.08, "H12": 0.1, "H13": 0.02, "H14": 0.11, "H15": 0.11, "H16": 0.07, "O1": -1.23, "O2": -1.15, "N1": -0.68, "N2": -0.84, "N3": -1.29}, "mean_basin_volumes_Å3": {"C": 9.6, "H": 6.5, "O": 15.7, "N": 14.0, "Cl": 31.4}}, "structure": {"cell": {"a": 7.624, "b": 9.866, "c": 10.851, "alpha": 78.77, "beta": 90.04, "gamma": 78.14}, "sites": [["C", "2i", 0.0095, 0.1872, 0.3752], ["C", "2i", 0.0141, 0.7692, 0.8513], ["C", "2i", 0.0647, 0.729, 0.7387], ["C", "2i", 0.1137, 0.1066, 0.1483], ["C", "2i", 0.1333, 0.062, 0.3757], ["C", "2i", 0.1764, 0.0664, 0.031], ["C", "2i", 0.1854, 0.0223, 0.2632], ["C", "2i", 0.1898, 0.1594, 0.7021], ["C", "2i", 0.2669, 0.4662, 0.0803], ["C", "2i", 0.2924, 0.9418, 0.0139], ["C", "2i", 0.3122, 0.959, 0.8856], ["C", "2i", 0.3459, 0.2279, 0.6635], ["C", "2i", 0.3777, 0.3518, 0.1786], ["C", "2i", 0.3785, 0.6403, 0.3959], ["C", "2i", 0.4035, 0.3124, 0.7373], ["C", "2i", 0.417, 0.8646, 0.8116], ["C", "2i", 0.4235, 0.7208, 0.4779], ["C", "2i", 0.4359, 0.2114, 0.5541], ["H", "2i", 0.029, 0.7804, 0.5371], ["H", "2i", 0.0718, 0.7049, 0.9401], ["H", "2i", 0.0651, 0.2386, 0.6943], ["H", "2i", 0.162, 0.6314, 0.7396], ["H", "2i", 0.1915, -0.0047, 0.4638], ["H", "2i", 0.1771, 0.0834, 0.6442], ["H", "2i", 0.1766, 0.5393, 0.1273], ["H", "2i", 0.1863, 0.4217, 0.0217], ["H", "2i", 0.2853, 0.9264, 0.2645], ["H", "2i", 0.2951, 0.2944, 0.2422], ["H", "2i", 0.3388, 0.3276, 0.8243], ["H", "2i", 0.3521, 0.8496, 0.0829], ["H", "2i", 0.351, 0.5265, 0.0205], ["H", "2i", 0.3526, 0.7316, 0.5629], ["H", "2i", 0.3982, 0.1464, 0.493], ["H", "2i", 0.4642, 0.3947, 0.2341], ["O", "2i", 0.4204, 0.889, 0.6973], ["O", "2i", 0.4903, 0.2521, 0.114], ["N", "2i", 0.127, 0.1543, 0.9196], ["N", "2i", 0.2087, 0.0874, 0.8331], ["N", "2i", 0.4596, 0.623, 0.2913], ["Cl", "2i", 0.2006, 0.5532, 0.4308]], "relaxed_in": "r²SCAN+rVV10", "starting_structure": "a measured one from the Crystallography Open Database"}, "ground_state": {"method": "r²SCAN+rVV10", "program": "our DFT code", "energy_above_hull_meV_per_atom": 250, "magnetic_order": "none"}, "notes_on_the_results": {"notes": ["The basins leave out 2% of the cell, where the density is under 0.001 electrons per bohr³.", "The remaining notes are on the crystal's structure and ground state.", "Its volume ends 7% smaller than in the measured structure from which it began. The calculation leaves out thermal and zero-point expansion."]}, "run_times": {"this_property": ["Our DFT code, r²SCAN+rVV10 single point with Bader charges (80 atoms, 60 k-points): 69 s on 16 vCPUs (Intel Xeon)."]}}